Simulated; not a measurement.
{"formula": "Zn3BeSe4", "space_group": "I-42m", "property": "point defect", "of": {"defect": "Se on Zn's site", "site": ["Zn", "4d", 0, 0.5, 0.25]}, "method": {"name": "HSE06 supercell at one k-point, with the atoms held where r²SCAN left them after a search in PBEsol, and corrected for its size", "program": "VASP 6.6.1, with our DFT code for the band gap and the permittivities, and pydefect 0.10.1 for the correction"}, "notes": ["Only the nearest neighbours are listed, so longer bonds may be left out.", "The remaining notes are on the crystal's structure and ground state.", "The gap in r²SCAN is typically 20 to 30% too narrow, by our tests."], "caution": "Some of these results are doubtful; see the notes after them.", "structure": {"cell": {"a": 5.542, "c": 11.049}, "sites": [["Zn", "2a", 0, 0, 0], ["Zn", "4d", 0, 0.5, 0.25], ["Be", "2b", 0, 0, 0.5], ["Se", "8i", 0.2342, 0.2342, 0.3815]], "relaxed_in": "r²SCAN", "starting_structure": "a calculated one from the Alexandria database"}, "values": {"host_band_gap_eV": 2.98, "stable_charges": [2, 1, 0, -2], "further_charges_may_be_stable": true, "transition_levels": [{"charges": "+2/+1", "above_valence_band_eV": 0.23, "below_conduction_band_eV": 2.75}, {"charges": "+1/0", "above_valence_band_eV": 0.63, "below_conduction_band_eV": 2.34}, {"charges": "0/-2", "above_valence_band_eV": 2.02, "below_conduction_band_eV": 0.95}]}, "ground_state": {"method": "r²SCAN", "program": "our DFT code", "energy_above_hull_meV_per_atom": 10, "magnetic_order": "none"}, "notes_on_the_results": {"notes": ["Charges from +4 to −2 were calculated, in a supercell of 48 atoms whose images lie 10.4 Å apart. There, at one mean-value k-point, away from Γ, VASP relaxed 25 defect structures with PBEsol, and then, with r²SCAN, the best at each charge that the defect held. A relaxation stops, often at its first step in the second functional, once it is predicted to gain under 4 meV more in the first or 8 meV in the second, and that gain is counted. One that runs out of steps may have up to 50 meV left. The size correction (after Kumagai and Oba) uses a static permittivity of 9.0 to 9.1 by axis. Of two sites it is on the one that is lowest at a charge of +4, by 0.02 eV in PBEsol. Its other charges were started only there, and on another site its levels may differ.", "VASP then ran HSE06 on five of the defect's structures and on the perfect cell, with the atoms held. Those are the states that were stable in r²SCAN or might become so, and the hybrid hasn't tested any other charge. The valence-band top is the perfect cell's highest level, moved by r²SCAN's step from its k-point to the true top, and the gap of 3.0 eV is HSE06's by our DFT code.", "As the Fermi level rises through the gap, the defect's charge seems to go from +2 to +1, then 0, then −2. (+2/+1) lies 0.23 eV above the valence-band top and 2.75 eV below the conduction-band bottom. (+1/0) lies 0.63 eV above the valence-band top and 2.34 eV below the conduction-band bottom. (0/−2) lies 2.02 eV above the valence-band top and 0.95 eV below the conduction-band bottom. It takes more than one electron at once, but there the charge −1 lies 0.03 eV higher, so near that a negative U isn't shown.", "Counting from the valence-band top, the study from r²SCAN's energies, in the same gap, has (+2/+1) at 0.23 eV; (+1/0) at 0.71 eV; (0/−1) at 1.96 eV; (−1/−2) at 2.02 eV.", "At a charge of +2, it has 4 Se at 2.56 to 2.62 Å, where Zn had 4 Se at 2.44 Å. At a charge of +1, with one unpaired electron and 85% of the atoms' spin on two Se, it has 4 Se at 2.53 to 3.02 Å, where Zn had 4 Se at 2.44 Å, and lies 0.5 Å off the site. At a charge of 0, it has 3 Se at 2.52 to 2.61 Å, where Zn had 4 Se at 2.44 Å (of which 1 Se is now 3.32 Å away), and lies 0.8 Å off the site. At a charge of −2, it has 2 Se at 2.39 to 2.90 Å and 2 Zn at 2.46 to 2.61 Å, where Zn had 4 Se at 2.44 Å (of which 2 Se are now 3.43 to 3.49 Å away), and lies 1.6 Å off the site, and one Se atom has moved 1.2 Å away from the defect's site.", "That near the valence-band top, and at so high a charge, (+2/+1) may not lie in the gap at all, given the error of the correction for the cell's size.", "The study in r²SCAN has these doubts, which the hybrid hasn't tested. A separate search, for the crystal's doping limits, found this defect lower, with a formation energy at the valence-band top of 1.06 eV at a charge of +1, though perhaps on another site. So a stable charge or a level may be missing or wrong here.", "HSE06 often makes so wide a gap too narrow, by a few tenths of an eV or, in the widest, by over 2 eV, so levels may lie further from one edge or both than is given, and one just inside the true gap may be missed."], "on_the_method": {"known_error": "This sort of defect wasn't checked systematically, but donors' levels deeper than 0.1 eV were 0.3 eV from measured ones on average, and anion vacancies' 0.5 eV."}}, "run_times": {"this_property": ["Our DFT code, r²SCAN single point (8 atoms, 75 k-points): 7 s on 4 vCPUs (AMD EPYC).", "Our DFT code, HSE06 single point (8 atoms, 75 k-points): 23 s on 16 vCPUs (AMD EPYC).", "Our DFT code, r²SCAN single point with band energies (8 atoms, 147 k-points, bands at 4 k-points): 8 s on 4 vCPUs (AMD EPYC).", "Our DFT code, r²SCAN DFPT Γ-point phonons, permittivity and Born charges with their ground state (8 atoms, 5×5×5 k-mesh, further k-points of its own for the field's response): 26 s on 16 vCPUs (AMD EPYC).", "pydefect, finite-size charge corrections, 28 runs: 2 to 4 s each on 4 vCPUs (AMD EPYC), summing to 65 s.", "Its runs, timed or not, include those on the perfect crystal, and the semilocal search for the defect's structures."]}}